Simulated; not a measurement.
{"formula": "Bi2WO6", "space_group": "Aea2", "property": "band gap under pressure", "method": {"name": "r²SCAN, from cells of slightly less and more volume with the shape and atoms relaxed, at 0 K", "program": "dft", "known_error": "In our tests of r²SCAN on nine mostly stiff crystals without moments, the gap's dE/d ln V was on average 1.0 eV from the measured one and its dE/dP 7 meV per GPa, though a soft crystal's error per GPa can be many times that."}, "notes": ["The slopes leave out spin–orbit coupling, which can change them."], "caution": "Some of these results are doubtful; see the notes after them.", "structure": {"cell": {"a": 5.496, "b": 16.562, "c": 5.518}, "sites": [["Bi", "8b", 0.0246, 0.1733, 0], ["W", "4a", 0, 0, 0.463], ["O", "8b", 0.0774, 0.1071, 0.3889], ["O", "8b", 0.2341, 0.2494, 0.7131], ["O", "8b", 0.2434, 0.4795, 0.1703]], "relaxed_in": "r²SCAN", "starting_structure": "a calculated one from the Materials Project"}, "values": {"gap_slope_with_pressure_meV_per_GPa": -90.7, "gap_slope_with_log_volume_eV": 6.25, "least_direct_gap_slope_with_log_volume_eV": 6.25, "hydrostatic_bulk_modulus_GPa": 68.9}, "ground_state": {"method": "r²SCAN", "program": "dft", "energy_above_hull_meV_per_atom": 0, "band_gap_eV": 2.52, "band_gap_with_spin_orbit_eV": 2.51, "magnetic_order": "none"}, "notes_on_the_results": {"notes": ["With 2% less and more volume (steps of 0.02 in ln V), and the shape and atoms relaxed, the pressure changes by +1.47 and −1.28 GPa, which is a bulk modulus of 68.9 GPa. Each 1% of volume changes a by 0.19%, b by 0.45% and c by 0.36%.", "The r²SCAN gap changes by −126 meV when squeezed and by +124 meV when stretched, so dE/d ln V is 6.25 eV and dE/dP is −90.7 meV per GPa.", "The gap stays direct, so the least direct gap has nearly the same slope.", "Its elastic constants didn't settle whether the structure is mechanically stable, and these results are for it with its symmetry kept.", "The remaining notes are on the crystal's structure and ground state.", "Without spin–orbit coupling, a wide gap in r²SCAN of an oxide of Bi is typically within about 10% of the measured edge of absorption."]}, "run_times": {"this_property": ["r²SCAN relaxation in a fixed cell, 8 runs (18 atoms, 200 k-points): from 30 s (6 steps) to 2.5 min (9 steps) on 16 vCPUs, summing to 10 min.", "r²SCAN single point with band energies, 3 runs (18 atoms, 36 k-points): from 16 s to 38 s (both of those: bands at 33 k-points) on 4 vCPUs, summing to 85 s.", "Together these used 2.8 vCPU-hours."]}}